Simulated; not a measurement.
{"formula": "CNS2F5", "space_group": "P-1", "property": "effective masses", "method": {"name": "r²SCAN+rVV10 without spin–orbit coupling or phonons, as the bare bands' conductivity masses, averaged over each edge's carriers at 300 K", "program": "The DFT code and BoltzTraP2 26.3.1"}, "notes": ["A carrier's mass is the harmonic mean over directions.", "The distance to the next band is the least at one k-point, among the states within 0.1 eV of the edge.", "Coordinates of k are in the reciprocal axes of the conventional cell.", "The remaining notes are on the crystal's structure and ground state.", "In a crystal of molecules, the gap in r²SCAN+rVV10 was typically 35 to 45% narrower than by G₀W₀ in our tests."], "values": {"electron_mass_mₑ": 7.0, "electron_masses_by_direction_mₑ": {"at 5° from [01−1]": 4.8, "at 9° from [111]": 7.0, "at 17° from a": 13}, "electron_density_of_states_mass_mₑ": 8.5, "effective_density_of_conduction_states_at_300_K_per_cm3": 6.2e+20, "conduction_bottom_at": "near k = (0.21, 0.23, 0.17)", "distance_to_the_next_conduction_band_eV": 0.03, "hole_mass_mₑ": 10, "hole_masses_by_direction_mₑ": {"at 3° from [101]": 5.9, "at 31° from [10−1]": 12, "at 11° from the normal to the ac plane": 20}, "hole_density_of_states_mass_mₑ": 11, "effective_density_of_valence_states_at_300_K_per_cm3": 8.9e+20, "valence_top_at": "near k = (0.1, 0.47, −0.22)", "distance_to_the_next_valence_band_eV": 0.01}, "structure": {"cell": {"a": 4.703, "b": 7.211, "c": 7.713, "alpha": 97.23, "beta": 90.16, "gamma": 89.9}, "sites": [["C", "2i", 0.1287, 0.4889, 0.2179], ["N", "2i", 0.2442, 0.6072, 0.1427], ["S", "2i", 0.0235, 0.6726, 0.7064], ["S", "2i", 0.3906, 0.811, 0.228], ["F", "2i", 0.1283, 0.8641, 0.3559], ["F", "2i", 0.2414, 0.9133, 0.0826], ["F", "2i", 0.3415, 0.2315, 0.8941], ["F", "2i", 0.4528, 0.2819, 0.6204], ["F", "2i", 0.4671, -0.0045, 0.6968]], "relaxed_in": "r²SCAN+rVV10", "starting_structure": "a measured one from the Crystallography Open Database"}, "ground_state": {"method": "r²SCAN+rVV10", "program": "dft", "energy_above_hull_meV_per_atom": 324, "magnetic_order": "none"}, "notes_on_the_results": {"notes": ["The remaining notes are on the crystal's structure and ground state.", "Its volume ends 8% smaller than in the measured structure from which it began. The calculation leaves out thermal and zero-point expansion."], "on_the_method": {"known_error": "We have no test on crystals of molecules or on bands as narrow as its electrons' and holes', whose masses depend strongly on the functional, and whose real carriers often hop as small polarons."}}, "run_times": {"this_property": ["r²SCAN+rVV10 single point with band energies, 5 runs (18 atoms, 36 k-points): from 7 s (bands at 20 k-points) to 23 s (bands at 306 k-points) on 16 vCPUs (Intel Xeon), summing to 83 s.", "r²SCAN+rVV10 single point with band energies (18 atoms, 36 k-points, bands at 2 k-points): 16 s on 4 vCPUs (Intel Xeon).", "BoltzTraP2, band interpolation and Boltzmann transport (18 atoms, 5 bands, 392 irreducible k-points): 6 s on 4 vCPUs (AMD EPYC).", "Together these used 24 vCPU-minutes."]}}